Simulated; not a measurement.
{"step": "CH2C(C)O* + O* → CHC(C)O* + OH*", "face": "Mo(321)", "about": "Part of a network of reactions for the thermal atomic layer deposition of Mo on itself. The slab was cut from the crystal at rev-vdW-DF2's lattice (a = 3.149 Å), and is 8.2 Å thick, with its lowest 45% of atoms held. It has narrow (110) terraces, between close-packed steps. In rev-vdW-DF2's tests of this slab with Cl, CO and an adatom, a finer k-mesh than the energies' moved an energy of adsorption by up to 0.02 eV (0.9%), a wider cell (where the site was the same) by 0.010 eV (0.5%), and more held layers by 0.007 eV (0.4%), where the percentages are of those energies' mean size.", "method": "Plane-wave PAW DFT in our DFT code. rev-vdW-DF2 made the structures and vibrations, from starts that learned potentials proposed, and r²SCAN+rVV10, optB88-vdW and RPBE are single points on those structures. optB88-vdW is close kin to rev-vdW-DF2, so their agreement shows little, and RPBE has no dispersion, so it binds large fragments too weakly. A star marks what is adsorbed. Each fragment is alone in its cell on a clean face, where a film that grows is crowded and rough. Energies are electronic, with no zero-point energy unless they say so. The slab is Mo66, with its lowest 30 atoms held, in a cell of 1.11 nm² by 25 Å, with a dipole correction. Its k-mesh is 2×2 shifted for structures and 3×3 for energies, which are extrapolated from a Gaussian smearing of 0.2 eV. Each energy had a search for lower electronic states. rev-vdW-DF2's also tested for a magnet, and the other methods have spin only where it found one. Wavenumbers are with the slab held still, so by the reduced mass the stretch of a bond to one of its atoms is too low, by up to about half where that atom is much the lighter. Reactants and products are each at their lowest found, and apart, from runs that aren't among those timed here. Atoms count as bonded within 1.22 times the sum of their covalent radii plus 0.1 Å, and hollows of different stacking aren't told apart.", "search": "The learned potential PET-MAD began 18 scans and 40 guesses with the bonds half made, and refined the lowest, which it also tried at 24 other places. Another learned potential climbed from 32 copies of the lowest tops. DFT tried 2 of the lowest paths, and a lower one may exist. Moves between sites and conformers are taken to be faster than the step. One calculator jumped between all these structures, which is the likely cause of any warning on its trajectory's energy.", "known_errors": ["Against 15 barriers of small molecules on Ru, Rh, Ir and NiAl, derived from measurements (three are those of functionals that match molecular beams, one of them RPBE), the mean absolute error was 0.41 eV (46% of the mean size) in rev-vdW-DF2, 0.50 (55%) in r²SCAN+rVV10, 0.35 (39%) in optB88-vdW and 0.16 (18%) in RPBE. On average rev-vdW-DF2 put the 7 from the gas 0.56 eV (77%) too low, the 5 splittings on the surface 0.29 eV (31%) too low and the 3 recombinations 0.28 eV (22%) too high. In rev-vdW-DF2, 29 differences between them of over 0.2 eV (0.87 on average) were 58% off, and 86% had the right sign. So rev-vdW-DF2 missed our pass mark (0.2 eV and 25%, with differences under 50% off and 85% right in sign). RPBE met it. Trends between faces are barely tested. No measured case had a halogen, a precursor or a large ligand, or was on Mo or a silicide.", "A random 162 steps were searched again on PET-MAD alone, about three times as hard and from another seed. In rev-vdW-DF2 its top was over 0.1 eV lower (about 14% of a typical barrier) in 24, and that much higher in 11. Only 10 of the lower ones were converged saddles that lead to the products, and those were at most 0.5 eV lower.", "As a test of the program alone, VASP made r²SCAN+rVV10 single points on the same structures for 1099 steps of smaller fragments without spin. Its barriers differed from our DFT code's by a mean 0.004 eV (0.6% of their mean size), and by at most 0.03."], "outcome": "The top is a saddle that was converged on DFT's forces, with a negative curvature along its mode. DFT relaxations from its two sides gave the structures before and after it. Those could stop at 0.05 eV/Å, so either may be a shelf and no true minimum.", "top_above_the_reactants_eV": {"rev-vdW-DF2": 1.29, "r²SCAN+rVV10": 1.33, "optB88-vdW": 1.42, "RPBE": 1.46, "range": "0.17 eV, 12% of their mean size (0.13 eV without RPBE)"}, "reaction_energy_eV": {"rev-vdW-DF2": 0.31, "r²SCAN+rVV10": 0.29, "optB88-vdW": 0.39, "RPBE": 0.33, "range": "0.10 eV, 30% of their mean size (0.10 eV without RPBE)", "signs": "agree"}, "rates": {"about": "By transition-state theory, at kT/h over the highest in free energy of the top and the two sides, with no tunnelling, diffusion or count of equivalent paths. Where two fragments meet, a constant is per site, and is to be multiplied by both coverages. The adsorbate's atoms vibrate harmonically on a rigid slab, with imaginary modes and those under 50 cm⁻¹ raised to that, which understates the entropy of what is loosely bound.", "°C": [200, 300, 400], "forward": {"rev-vdW-DF2_zero_point_change_to_the_top_eV": -0.13, "rev-vdW-DF2_prefactor_over_the_top_at_300_°C_per_s": "5.2e+12", "log10_rate_constant_per_s": {"rev-vdW-DF2": [0.4, 2.5, 4.1], "r²SCAN+rVV10": [-0.1, 2.1, 3.7], "optB88-vdW": [-1.0, 1.4, 3.1], "RPBE": [-1.5, 1.0, 2.8], "range": [1.9, 1.5, 1.3], "range_without_RPBE": [1.4, 1.1, 1.0]}}, "backward": {"rev-vdW-DF2_zero_point_change_to_the_top_eV": -0.12, "rev-vdW-DF2_prefactor_over_the_top_at_300_°C_per_s": "3.2e+12", "log10_rate_constant_per_s": {"rev-vdW-DF2": [3.3, 4.9, 6.1], "r²SCAN+rVV10": [2.6, 4.3, 5.6], "optB88-vdW": [2.8, 4.5, 5.7], "RPBE": [1.7, 3.6, 4.9], "range": [1.6, 1.3, 1.2], "range_without_RPBE": [0.7, 0.6, 0.5]}}}, "in_rev-vdW-DF2": {"apart": {"CH2C(C)O*": "C to 3 Mo; C to 2 Mo; C to 1 Mo; O to 2 Mo", "O*": "O to 3 Mo", "CHC(C)O*": "C to 4 Mo; C to 3 Mo; C to 2 Mo; O to 2 Mo", "OH*": "O to 2 Mo"}, "along_the_path": {"before": {"eV_against_the_top_on_the_structures_mesh": -0.92, "parting_C3–H5_Å": 1.11, "forming_H5–O7_Å": 2.14, "bonded": "C to 4 Mo; C to 3 Mo; C to 2 Mo; O to 2 Mo; O to 3 Mo"}, "top": {"eV_against_the_top_on_the_structures_mesh": 0.0, "parting_C3–H5_Å": 1.54, "forming_H5–O7_Å": 1.25, "bonded": "C to 4 Mo; C to 3 Mo; C to 2 Mo; H to 1 Mo; O to 2 Mo; O to 3 Mo"}, "after": {"eV_against_the_top_on_the_structures_mesh": -0.93, "parting_C3–H5_Å": 4.02, "forming_H5–O7_Å": 0.97, "bonded": "C to 4 Mo; C to 3 Mo; C to 2 Mo; O to 2 Mo (×2)"}}, "at_the_top": {"bonds_to_the_slab_Å": {"C1–Mo(s)": [2.13, 2.14, 2.23, 2.31], "C2–Mo(s)": [2.34, 2.6, 2.7], "C3–Mo(s)": [2.23, 2.49], "H5–Mo(s)": [2.02], "O6–Mo(s)": [2.15, 2.21], "O7–Mo(s)": [2.12, 2.13, 2.25]}, "own_bonds_Å": {"C1–C2": 1.43, "C2–C3": 1.42, "C3–H4": 1.1, "C2–O6": 1.4, "H5–O7": 1.25}, "bader_charge_e": -2.77, "bader_charges_e": {"C1": -0.9, "C2": 0.36, "C3": -0.47, "H4": 0.03, "H5": 0.4, "O6": -1.07, "O7": -1.12}, "work_function_eV": {"clean": 4.45, "with_it": 4.59}, "d_band_centre_of_the_bonded_atoms_when_clean_eV": -0.18, "largest_move_of_a_slab_atom_Å": 0.16, "wavenumbers_cm-1": "1527i 220 256 307 322 336 363 378 423 452 568 598 627 782 862 1030 1098 1207 1284 1408 2964", "structure_Å": "C1 0.00 0.00 0.16; C2 -1.05 0.56 0.96; C3 -1.32 1.95 0.92; H4 -2.21 2.26 1.48; H5 -0.18 2.93 1.28; O6 -1.95 -0.34 1.54; O7 0.65 3.86 1.15; Mo(s) -1.42 0.87 -1.32; Mo(s) 0.63 -1.20 -1.48; Mo(s) 1.53 1.22 -0.71; Mo(s) -1.37 -1.85 0.05; Mo(s) -3.54 -0.05 0.12; Mo(s) -0.52 3.29 -0.68; Mo(s) 2.44 3.57 0.03; Mo(s) 0.47 5.65 0.04"}}, "run_times": ["a search for a fragment's poses with the learned potential PET-MAD (72 atoms): 252 s on 16 vCPUs (AMD EPYC).", "a search for a step's saddles with the learned potential PET-MAD (73 atoms): 1,070 s on 16 vCPUs (AMD EPYC).", "rev-vdW-DF2 search for a saddle and its ends in our DFT code, with the learned potential PET-MAD choosing the steps (73 atoms): 865 s on 16 vCPUs (Intel Xeon).", "rev-vdW-DF2 relaxation of a slab in our DFT code (66 atoms): 29 s on 16 vCPUs (AMD EPYC).", "rev-vdW-DF2 single point on a slab in our DFT code, with a search for lower electronic states, 3 runs (66 to 73 atoms): 16 to 322 s each on 16 vCPUs (AMD EPYC).", "r²SCAN+rVV10 single point on a slab in our DFT code, with a search for lower electronic states, 2 runs (66 to 73 atoms): 117 to 175 s each on 16 vCPUs (AMD EPYC).", "optB88-vdW single point on a slab in our DFT code, with a search for lower electronic states, 2 runs (66 to 73 atoms): 36 to 60 s each on 16 vCPUs (AMD EPYC).", "RPBE single point on a slab in our DFT code, with a search for lower electronic states, 2 runs (66 to 73 atoms): 34 to 60 s each on 16 vCPUs (AMD EPYC, Intel Xeon).", "searches for saddles and their ends with a learned potential, and not DFT (73 atoms): 26 s on one shared H100.", "rev-vdW-DF2 force constants of an adsorbate by finite differences in our DFT code, 2 runs (73 atoms): 340 to 772 s each on 16 vCPUs (AMD EPYC, Intel Xeon)."]}